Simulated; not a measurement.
{"formula": "La2FeAgN", "space_group": "P4/mmm", "property": "optical response and colour of a metal", "method": {"name": "r²SCAN", "program": "dft", "known_error": "In our tests on 21 metals, its reflectance near 633 nm missed the measured one by 4 percentage points in the median, but by 19 to 28 in copper, TiN and AuAl₂, and in an earlier test by 38 in VN."}, "notes": ["The spectrum is that of independent particles, without local fields or spin–orbit coupling. The free electrons' damping isn't calculated, but taken as 0.1 eV. The transitions between bands are smeared by 0.1 eV, and their lifetimes, which would smooth peaks and dips, are left out.", "A reflectance is a flat surface's at normal incidence, and the colour is that of its mirror reflection in daylight. They and ε are means over polarisations. The film is free-standing and has that mean ε, and the sunlight is AM1.5G. The sphere is far smaller than the wavelength, and a value for a range is a mean over photon energy. The dip is the lowest clear local minimum from 390 to 750 nm, and its place is only rough.", "r²SCAN puts the filled d bands of Ag too high, so any transitions from them begin too low, in a true metal by some tenths of an eV. These are the figures of the magnetic order that is given, and can change much with that order. The plasma energy and colour can be far off if the moments are false. r²SCAN misplaces the f levels of La, so the transitions from or to them are unreliable.", "The lowest plasmon is taken as the first energy at which ε₁ rises through zero with an ε₂ under 2, or under 5 if that zero is sharp. The strongest peak of energy loss can lie far higher. Over 8 eV ε₁ often grazes zero, so the plasmon can be many eV wide, and another zero could have counted. Its energy hasn't been tested against measurement.", "The remaining notes are on the crystal's structure and ground state.", "r²SCAN can give a metal moments that are too large, or that the real one lacks, and can choose the wrong order.", "r²SCAN puts the magnetic metals Cr, Fe and Co too low in energy beside many of their compounds, so this crystal's energy above the hull may be too high."], "structure": {"cell": {"a": 5.343, "c": 3.691}, "sites": [["La", "2e", 0, 0.5, 0.5], ["Fe", "1a", 0, 0, 0], ["Ag", "1c", 0.5, 0.5, 0], ["N", "1b", 0, 0, 0.5]], "relaxed_in": "r²SCAN", "starting_structure": "a calculated one from the Alexandria database"}, "values": {"unscreened_plasma_energy_of_free_electrons_eV": 3.18, "least_unscreened_plasma_energy_over_polarisations_eV": 3.1, "polarisation_of_plasmon_and_onset": "none, as they are those of the mean ε", "lowest_plasmon_eV": 11.29, "interband_onset_eV": null, "reflectance_percent": {"450 nm": 44, "550 nm": 48, "633 nm": 46, "650 nm": 45}, "permittivity_at_633_nm": {"ε1": 1.8, "ε2": 15}, "dip_in_reflectance": {"wavelength_nm": 670, "reflectance_percent": 45}, "interband_ε2": {"0.5 eV": 43, "0.75 eV": 45, "1 eV": 24, "1.25 eV": 17, "1.5 eV": 14, "2 eV": 15, "3 eV": 8.8, "5 eV": 5.9}, "colour_CIELAB": {"L*": 75, "a*": -4, "b*": 4, "C*": 5}, "sunlight_absorbed_by_an_opaque_piece_percent": 47, "daylight_through_a_10_nm_film_percent": 32, "width_of_hyperbolic_range_eV": 0.0, "absorption_of_a_small_sphere_in_water_um2_per_um3": {"400 to 700 nm": 22, "700 to 1350 nm": 8.6}, "mean_interband_ε2_from_800_to_2500_nm": 28}, "ground_state": {"method": "r²SCAN", "program": "dft", "energy_above_hull_meV_per_atom": 71, "magnetic_order": "antiferromagnetic"}, "notes_on_the_results": {"notes": ["The free electrons' plasma energy is 3.18 eV (3.2 across c and 3.1 along c). The mean ε₁ first rises through zero at 1.62 eV, but with an ε₂ of 13 that is too damped to count as a plasmon. The lowest zero that is sharp, or has little loss, is the plasmon at 11.29 eV.", "The mean ε₂ of the transitions between bands is already over 1 at 0.3 eV, the lowest energy that is looked at, so no onset is given. A clear window, in which it stays under 1 just above the plasmon, is looked for only where the plasmon lies under 5 eV.", "At 633 nm, by axis, ε is 0.94 + 17i across c and 3.5 + 10i along c. Depending on the polarisation, it reflects 50% across c and 38% along c, a contrast of 13 points by the unrounded values.", "The absorption of a small sphere of it in water has no strong, clear peak between 0.5 and 5 eV, but rises to 67 μm² per μm³ by 5 eV. The sphere's plasmon needs ε₁ near −3.5 and a small ε₂.", "From 5.58 eV to 7.37 eV, ε₁ is negative for one polarisation and positive for another, and that is the widest of several such stretches. But to count as hyperbolic it has to be larger in size than ε₂ in both, and no such range is 0.05 eV wide. Within that stretch it comes nearest at 6.32 eV, where ε is 1.3 + 4.4i across c and −1.7 + 5.8i along c."]}, "run_times": {"this_property": ["r²SCAN single point with independent-particle optics (10 atoms, 567 k-points, 183 bands, k·p interpolation between the k-points, spin-polarised): 93 s on 16 vCPUs (AMD EPYC)."]}}